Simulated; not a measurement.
{"formula": "PtP2", "space_group": "Pa-3", "property": "point defect", "of": {"defect": "Se on P's site"}, "method": {"name": "r²SCAN supercell at one k-point, searched from several starting structures in PBEsol, corrected for its size, and set against HSE06's band edges", "program": "VASP 6.6.1, with our DFT code for the band edges and the permittivity, and pydefect 0.10.1 for the correction", "known_error": "Twenty donors' levels were 0.15 eV from measured ones on average, but the seven deeper than 0.1 eV were 0.4 off and the worst 1.4; formation energies were 0.5 eV off for Schottky and Frenkel pairs, nearly all in halides, and a like calculation of neutral oxygen vacancies was 0.8 eV off."}, "notes": ["Charges from +1 to −1 were calculated, in a supercell of 48 atoms whose images lie 9.9 Å apart. There, at one mean-value k-point, away from Γ, VASP relaxed eleven defect structures with PBEsol, and then, with r²SCAN, the best at each charge that the defect held. A relaxation stops, often at its first step in the second functional, once it is predicted to gain under 4 meV more in the first or 8 meV in the second, and that gain is counted. One that runs out of steps may have up to 50 meV left. The size correction (after Kumagai and Oba) uses a static permittivity of 19.9.", "The remaining notes are on the crystal's structure and ground state.", "The gap in r²SCAN is typically 20 to 30% too narrow, by our tests."], "caution": "Some of these results are doubtful; see the notes after them.", "structure": {"cell": {"a": 5.725}, "sites": [["Pt", "4a", 0, 0, 0], ["P", "8c", 0.39, 0.39, 0.39]], "relaxed_in": "r²SCAN", "starting_structure": "a measured one from the Crystallography Open Database"}, "values": {"host_band_gap_eV": 1.68, "stable_charges": [1, 0], "further_charges_may_be_stable": true, "transition_levels": [{"charges": "+1/0", "above_valence_band_eV": 1.55, "below_conduction_band_eV": 0.13, "kind": "probably a shallow donor"}], "formation_energy_with_fermi_level_at_valence_band_top_eV": {"+1": -0.22, "0": 1.33}, "formation_energy_with_fermi_level_in_mid_gap_eV": 0.62, "growth_for_these_energies": {"favours_the_defect": "most", "chemical_potentials_from_elements_at_0_K_eV": {"Se": -0.58, "P": -1.09}, "in_equilibrium_with": ["solid PtSe₂ from the Materials Project"]}, "unpaired_electrons": {"+1": 0, "0": 1}}, "ground_state": {"method": "r²SCAN", "program": "our DFT code", "energy_above_hull_meV_per_atom": 0, "magnetic_order": "none"}, "notes_on_the_results": {"notes": ["Aligned by the mean electrostatic potential, HSE06's valence-band top lies 0.25 eV below r²SCAN's, and its conduction-band bottom 0.11 eV above r²SCAN's, whose gap is 1.32 eV with the supercell's settings. These values leave out spin–orbit coupling, which hardly changes the ground state's gap. Unless it is said below, a deep level stays put while those edges move, so its depth changes by that edge's shift.", "At a charge of 0 the electron has a wide orbital made of the band's own states, so that electron's energy is counted from the conduction-band bottom, and moves with it from r²SCAN to HSE06.", "At a charge of +1, it has 1 P at 2.28 Å and 3 Pt at 2.47 Å, where P had 1 P at 2.18 Å and 3 Pt at 2.40 Å. At a charge of 0, with one unpaired electron and 37% of the atoms' spin on three Pt and one Se, it has 1 P at 2.29 Å and 3 Pt at 2.49 Å, where P had 1 P at 2.18 Å and 3 Pt at 2.40 Å.", "This method has missed carriers that trap themselves on low-spin Co in its oxides, so it may miss one on Pt here, and a level near a band edge may in truth be deeper. At a charge of −1 the extra electrons spread widely from each of the search's usual starting structures that settled in PBEsol, whose conduction band lies too low. A DX centre isn't ruled out.", "With the Fermi level at the valence-band top, the formation energy is 3.10 eV at a charge of −1. By these runs that charge is never stable, and in a larger cell the defect may not keep it.", "With the Fermi level less than 0.22 eV above the valence-band top its energy is below zero, so it would form until it had pushed the Fermi level back.", "The level (+1/0) is probably shallow, since nearly all of its depth is the correction for the cell's size. Only the nearest neighbours are listed, so longer bonds may be left out.", "The remaining notes are on the crystal's structure and ground state.", "Learned potentials relaxed some other structures of this formula and put them higher, and DFT didn't calculate them, so one may still be lower."]}, "run_times": {"this_property": ["Our DFT code, r²SCAN single point (12 atoms, 54 k-points): 6 s on 4 vCPUs (AMD EPYC).", "Our DFT code, HSE06 single point with band energies (12 atoms, 5×5×5 k-mesh, bands at 4 k-points): 63 s on 16 vCPUs (AMD EPYC).", "Our DFT code, r²SCAN single point with band energies (12 atoms, 5×5×5 k-mesh, bands at 4 k-points): 5 s on 4 vCPUs (AMD EPYC).", "Our DFT code, r²SCAN DFPT Γ-point phonons, permittivity and Born charges with their ground state (12 atoms, 5×5×5 k-mesh, 8×8×8 k-mesh for the density and further k-points of its own for the field's response): 48 s on 16 vCPUs (AMD EPYC).", "pydefect, finite-size charge corrections, 10 runs: 2 to 3 s each on 4 vCPUs (Intel Xeon), summing to 21 s.", "Its runs, timed or not, include those on the perfect crystal, and any on an element, but not those behind its hull of competing phases."]}}